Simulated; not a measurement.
{"formula": "MoSe2", "space_group": "P6_3/mmc", "property": "relaxed structure and ground state", "method": {"name": "SCAN", "program": "VASP 6.6.1", "in_general": "The crystal is relaxed with density functional theory in VASP, a plane-wave PAW code, using SCAN, a meta-GGA functional, with spin. DFT starts from a learned potential's guess (PET-MAD or PET-OMat) where that lies near the starting structure, and from the starting structure too where the guess goes far. A few collinear magnetic orders are tried wherever a moment survives, and the relaxation keeps the starting symmetry unless such an order lowers it. All this is at 0 K, for perfectly ordered crystals, without zero-point energy, spin–orbit coupling, a Hubbard U or long-range dispersion forces. VASP gives the energies, forces and stresses, and our own optimiser moves the atoms and the cell, with the stress corrected for the finite cutoff."}, "values": {"volume_Å3_per_atom": 21.27, "density_g_per_cm3": 6.61, "formation_energy_eV_per_atom": -0.693, "band_gap_eV": 1.17, "least_direct_gap_eV": 1.52, "magnetic_order": "none"}, "structure": {"cell": {"a": 3.302, "c": 13.512}, "sites": [["Mo", "2c", "1/3", "2/3", 0.25], ["Se", "4f", "1/3", "2/3", 0.6276]], "relaxed_in": "SCAN", "starting_structure": "a calculated one from the Materials Project", "before_relaxation": {"space_group": "P6_3/mmc", "cell": {"a": 3.322, "c": 13.543}, "sites": [["Mo", "2c", "1/3", "2/3", 0.25], ["Se", "4f", "1/3", "2/3", 0.6278]]}}, "measured": ["Measured at an unlisted temperature: a = 3.288 Å and c = 12.900 Å (James and Lavik, Acta Crystallographica 16, 1183, 1963; COD 2310945). The relaxed volume is 5.6% larger. Only the cell is compared, since that entry's coordinates are uncertain."], "notes_on_the_results": {"notes": ["Relaxed MoSe₂: space group P6_3/mmc, 6 atoms in the primitive cell, 21.27 Å³ per atom, 6.61 g/cm³", "Neighbours: Mo has 6 Se at 2.52 Å and 6 Mo at 3.30 Å [MoSe₆ trigonal prism]. Se has 3 Mo at 2.52 Å.", "The strongest bonds, judged by their lengths, form layers, and the shortest contact between those is Se–Se at 3.94 Å.", "Formation energy: −0.693 eV per atom, from bcc Mo (space group Im-3m) and trigonal Se (space group P3_121).", "Magnetism: no moments survive from a start with parallel spins.", "Band gap (SCAN): 1.17 eV, indirect, from Γ to a point near k = (0.18, 0.18, 0). The least direct gap is 1.52 eV, at K. Here k is in the reciprocal axes of the conventional cell."]}, "run_times": {"this_calculation": ["VASP, SCAN single point (6 atoms, 72 k-points, spin-polarised, light settings): 81 s on 4 vCPUs (AMD EPYC).", "The learned potential PET-OMat, finite-difference Hessian to precondition DFT's relaxation, 2 runs (6 atoms): 8 to 10 s each on 4 vCPUs (AMD EPYC).", "VASP, SCAN relaxation, 2 runs (6 atoms): 3.0 min (243 k-points, 3 steps) and 5.6 min (72 k-points, 7 steps) on 4 vCPUs (AMD EPYC).", "VASP, SCAN single point with band energies (6 atoms, 98 k-points, bands at 81 k-points): 3.9 min on 4 vCPUs (AMD EPYC).", "Together these used 57 vCPU-minutes."]}}